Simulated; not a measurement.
{"property": "binding energies and charge levels of a defect pair", "host": "wurtzite GaN", "formula": "GaN", "space_group": "P6_3mc", "defect": "Mn on a site of Ga next to an interstitial N", "symbol": "Mn_Ga–N_i", "method": "The defects' values and the gaps are calculated by DFT, and not measured. The main ones are the hybrid HSE06's, with r²SCAN's beside them where those were obtained. The program is the DFT code, a plane-wave PAW code, at 420 eV, with one mean-value k-point in each supercell. In every functional the cell is held at r²SCAN's lattice, and the host's sites and the distances between them are r²SCAN's. At each charge r²SCAN relaxed many starts in the small cell (sites, bonds made or broken, spins and random moves), and the best of those in the main cell. HSE06 then relaxed the best few at the charges that might be stable, with further starts where a carrier might settle on one atom. Charged cells have Kumagai and Oba's correction (Phys. Rev. B 89, 195205), by our own code, with the static permittivity. Band edges are the perfect crystal's in the same functional, a hybrid's from a coarse mesh plus r²SCAN's change to a fine one, and they aren't shifted to the measured gap. As a check of the size, r²SCAN's lowest structures were relaxed again in the large cell. There is no spin–orbit coupling, dispersion term or vibrational energy. Each run's spin is collinear and fixed. Open shells with no net spin were tried only on dangling bonds in a covalent crystal, or where some moments had turned over by themselves. Holes on separate anions were mostly tried only with parallel spins, so their net spin is undecided.", "known_error": "Against 60 measured levels of pairs, most of them in Si and none a deep one in an oxide, this method's HSE06 missed by 0.09 eV on average and by at most 0.42, so close levels or spins may be in the wrong order, and 14 of the 60 came out metastable or at or beyond a band's edge. Against 18 measured binding energies HSE06 missed by 0.21 eV on average and by at most 0.74, nearly always binding too strongly. Other functionals' values weren't checked against measurements. Levels in wide-gap oxides and nitrides are probably less sure, since they move with the share of exact exchange. The large cell moved about 95% of r²SCAN's levels and bindings by 0.09 eV or less, though it tends to move a layered host's further. Searching 61 defects again, with three times the random moves, found a lower state in HSE06 for 5 of them, by 0.2 to 0.5 eV, and at 7 of 183 stable charges.", "definitions": "The two parts are nearest neighbours of their kinds of site, and an interstitial lies beside its partner or on an atom beside it. A binding energy is the separate parts' energy less the pair's, so it's positive where they attract. At a fixed charge the parts share it in the cheapest way that their counted states allow, which may leave a hole (h⁺) or an electron (e⁻) to the crystal. At a given Fermi level each has its own stable charge, and electrons come and go at that level. A neutral defect is the lowest of its neutral state and its charged ones with their carriers given to the crystal, at the band's edge or self-trapped. Each charge has the lowest sites, shape and spin that were found for it, so a level may join states on unlike sites. Levels are thermodynamic. Stable charges, structures and unlabelled values are HSE06's. A level at or just beyond an edge is of a localised state, and may lie inside the real gap, above all where HSE06's is too narrow. Another functional's values are for the same charges, from its own valence band, and may lie outside its own gap. They're left out where no such state was obtained in it, or its lowest isn't counted. A state isn't counted if a carrier has over 30% of its weight spread on the far half of the atoms, so shallow, hydrogen-like levels are missing, and such a donor or acceptor shows as charged across the gap. Nor is one in which the host breaks down at an extreme charge, by joining its anions with more holes than the parts bring or by further atoms leaving their sites, though most that have a milder charge's shape do count, as do most pairs with v_O at +2. Such states weren't searched in full. A state's energy is its cell's less the perfect cell's, with its electrons exchanged at the valence band's top and no reservoir for its atoms. Its nearest atoms are in Å from its middle. An atom's moment is the spin in its share of the cell, which can be a neighbour's dangling bond's. A small v is a vacancy.", "notes_with_values_in_HSE06_unless_they_name_another_method": [], "band_gap_eV": {"HSE06": 3.2, "r2SCAN": 2.35}, "binding_energies": {"at_fixed_charge": [{"reaction": "Mn_Ga(+1) + N_i(+1) → Mn_Ga–N_i(+2)", "binding_eV": {"HSE06": 0.56, "r2SCAN": 1.0, "r2SCAN_in_the_large_cell": 1.02}}, {"reaction": "Mn_Ga(0) + N_i(+1) → Mn_Ga–N_i(+1)", "binding_eV": {"HSE06": 1.04, "r2SCAN": 1.44, "r2SCAN_in_the_large_cell": 1.44}}, {"reaction": "Mn_Ga(-1) + N_i(+1) → Mn_Ga–N_i(0)", "binding_eV": {"HSE06": 1.66, "r2SCAN": 2.18, "r2SCAN_in_the_large_cell": 2.18}}, {"reaction": "Mn_Ga(-1) + N_i(0) → Mn_Ga–N_i(-1)", "binding_eV": {"HSE06": 1.27, "r2SCAN": 1.56, "r2SCAN_in_the_large_cell": 1.57}}], "by_fermi_level_in_HSE06": [{"fermi_level": "the valence band's top", "reaction": "Mn_Ga(+2) + N_i(+3) + 3 e⁻ → Mn_Ga–N_i(+2)", "binding_eV": {"HSE06": -0.23}}, {"fermi_level": "mid-gap", "reaction": "Mn_Ga(0) + N_i(+1) + e⁻ → Mn_Ga–N_i(0)", "binding_eV": {"HSE06": 1.66}}, {"fermi_level": "the conduction band's bottom", "reaction": "Mn_Ga(-1) + N_i(-1) → Mn_Ga–N_i(-1) + e⁻", "binding_eV": {"HSE06": 0.67}}], "between_neutral_defects_in_HSE06": {"binding_eV": {"HSE06": 2.05}, "with_their_carriers_in_the_crystal": []}}, "stable_charges_in_HSE06": [2, 1, 0, -1], "charge_transition_levels": [{"transition": "(+2/+1)", "above_valence_band_eV": {"HSE06": 0.39, "r2SCAN": 0.37, "r2SCAN_in_the_large_cell": 0.38}, "below_conduction_band_in_HSE06_eV": 2.81}, {"transition": "(+1/0)", "above_valence_band_eV": {"HSE06": 0.98, "r2SCAN": 0.68, "r2SCAN_in_the_large_cell": 0.68}, "below_conduction_band_in_HSE06_eV": 2.22}, {"transition": "(0/-1)", "above_valence_band_eV": {"HSE06": 2.39, "r2SCAN": 2.09, "r2SCAN_in_the_large_cell": 2.09}, "below_conduction_band_in_HSE06_eV": 0.81}], "parts_alone": {"Mn_Ga": {"stable_charges_in_HSE06": [2, 1, 0, -1], "charge_transition_levels": [{"transition": "(+2/+1)", "above_valence_band_eV": {"HSE06": 0.44, "r2SCAN": 0.38, "r2SCAN_in_the_large_cell": 0.4}, "below_conduction_band_in_HSE06_eV": 2.76}, {"transition": "(+1/0)", "above_valence_band_eV": {"HSE06": 0.86, "r2SCAN": 0.81, "r2SCAN_in_the_large_cell": 0.8}, "below_conduction_band_in_HSE06_eV": 2.34}, {"transition": "(0/-1)", "above_valence_band_eV": {"HSE06": 1.6, "r2SCAN": 1.42, "r2SCAN_in_the_large_cell": 1.41}, "below_conduction_band_in_HSE06_eV": 1.6}]}, "N_i": {"stable_charges_in_HSE06": [3, 2, 1, 0, -1], "charge_transition_levels": [{"transition": "(+3/+2)", "above_valence_band_eV": {"HSE06": 0.02, "r2SCAN": -0.53, "r2SCAN_in_the_large_cell": -0.51}, "below_conduction_band_in_HSE06_eV": 3.18}, {"transition": "(+2/+1)", "above_valence_band_eV": {"HSE06": 0.33, "r2SCAN": -0.17, "r2SCAN_in_the_large_cell": -0.16}, "below_conduction_band_in_HSE06_eV": 2.86}, {"transition": "(+1/0)", "above_valence_band_eV": {"HSE06": 1.99, "r2SCAN": 1.48, "r2SCAN_in_the_large_cell": 1.48}, "below_conduction_band_in_HSE06_eV": 1.2}, {"transition": "(0/-1)", "above_valence_band_eV": {"HSE06": 2.6, "r2SCAN": 2.05, "r2SCAN_in_the_large_cell": 2.05}, "below_conduction_band_in_HSE06_eV": 0.6}]}}, "states": [{"method": "HSE06", "charge": 3, "stable_for_fermi_levels_eV": null, "net_spin_μB": 0, "structure": "One Mn lies 0.54 Å from a 4-fold site of Ga, with 4 N at 1.60 to 1.81 Å. One N lies 0.89 Å from a 4-fold site of N, with 1 N at 1.18 Å and 1 Mn at 1.60 Å. Those two atoms are 1.60 Å apart. Its largest moments, in μB, are 1.00 on Mn, -0.34 on N and -0.33 on N. With opposed moments it may be a broken-symmetry stand-in, in which case the true spin state and the gaps to other spins may differ.", "energy_eV": {"HSE06": -495.363}, "of_which_Kumagai_Oba_correction_eV": 1.649}, {"method": "HSE06", "charge": 2, "stable_for_fermi_levels_eV": [0.0, 0.39], "net_spin_μB": 1, "structure": "One Mn lies 0.56 Å from a 4-fold site of Ga, with 4 N at 1.61 to 1.90 Å. One N lies 0.90 Å from a 4-fold site of N, with 1 N at 1.22 Å and 1 Mn at 1.61 Å. Those two atoms are 1.61 Å apart. Its largest moments, in μB, are 2.16 on Mn, -0.58 on N and -0.37 on N. With opposed moments it may be a broken-symmetry stand-in, in which case the true spin state and the gaps to other spins may differ.", "energy_eV": {"HSE06": -495.408}, "of_which_Kumagai_Oba_correction_eV": 0.78, "nearest_atoms": ["Mn 0.01 0.01 -0.80", "N -0.01 -0.01 0.80", "N -0.02 -0.05 2.02", "N -0.06 1.87 -1.01", "N 1.57 -1.04 -0.99", "N -1.60 -0.99 -0.98", "N -0.02 -0.04 -3.40", "Ga -0.03 2.02 2.49", "Ga 1.76 -1.09 2.48", "Ga -1.81 -1.09 2.48"], "next_state_found": {"method": "HSE06", "higher_by_eV": {"HSE06": 0.21}, "net_spin_μB": 3, "structure": "One Mn lies 0.51 Å from a 4-fold site of Ga, with 4 N at 1.88 to 1.92 Å. One N lies 0.72 Å from a 4-fold site of N, with 1 N at 1.19 Å, 1 Mn at 1.91 Å and 1 Ga at 2.19 Å. Those two atoms are 1.92 Å apart. Of the host's other atoms, these have drawn apart: N–Ga from 1.95 to 2.71 Å. Its largest moments, in μB, are 3.43 on Mn and -0.46 on N. With opposed moments it may be a broken-symmetry stand-in, in which case the true spin state and the gaps to other spins may differ."}}, {"method": "HSE06", "charge": 1, "stable_for_fermi_levels_eV": [0.39, 0.98], "net_spin_μB": 2, "structure": "One Mn lies on a 4-fold site of Ga, with 5 N at 1.83 to 2.03 Å. One N lies 0.76 Å from a 4-fold site of N, with 1 N at 1.28 Å, 1 Mn at 1.83 Å and 1 Ga at 1.89 Å. Those two atoms are 1.83 Å apart. Of the host's other atoms, these have drawn apart: Ga–N from 1.95 to 2.90 Å. Its largest moments, in μB, are 3.16 on Mn, -0.64 on N and -0.31 on N. With opposed moments it may be a broken-symmetry stand-in, in which case the true spin state and the gaps to other spins may differ.", "energy_eV": {"HSE06": -495.021}, "of_which_Kumagai_Oba_correction_eV": 0.232, "nearest_atoms": ["N 0.57 0.70 -0.12", "Mn -0.57 -0.70 0.12", "N 1.21 -0.22 -0.74", "Ga 1.04 2.49 0.28", "N -2.14 0.26 -0.44", "N -0.57 -0.66 2.05", "N -0.56 -2.56 -0.49", "Ga 1.12 0.20 -2.70"], "next_state_found": {"method": "HSE06", "higher_by_eV": {"HSE06": 0.09}, "net_spin_μB": 2, "structure": "One Mn lies 0.60 Å from a 4-fold site of Ga, with 5 N at 1.62 to 2.52 Å. One N lies 0.93 Å from a 4-fold site of N, with 1 N at 1.25 Å and 1 Mn at 1.62 Å. Those two atoms are 1.62 Å apart. Its largest moments, in μB, are 3.06 on Mn, -0.75 on N and -0.33 on N. With opposed moments it may be a broken-symmetry stand-in, in which case the true spin state and the gaps to other spins may differ."}}, {"method": "HSE06", "charge": 0, "stable_for_fermi_levels_eV": [0.98, 2.39], "net_spin_μB": 3, "structure": "One Mn lies on a 4-fold site of Ga, with 5 N at 1.78 to 2.09 Å. One N lies 0.74 Å from a 4-fold site of N, with 1 N at 1.30 Å, 1 Mn at 1.78 Å and 1 Ga at 1.88 Å. Those two atoms are 1.78 Å apart. Of the host's other atoms, these have drawn apart: Ga–N from 1.95 to 2.91 Å. Its largest moments, in μB, are 3.73 on Mn, -0.59 on N and -0.26 on N. With opposed moments it may be a broken-symmetry stand-in, in which case the true spin state and the gaps to other spins may differ.", "energy_eV": {"HSE06": -494.044}, "of_which_Kumagai_Oba_correction_eV": 0, "nearest_atoms": ["Mn -0.27 0.16 -0.83", "N 0.27 -0.16 0.83", "N -0.82 0.47 1.16", "Ga 1.62 -0.93 1.89", "N 1.37 -0.79 -1.50", "N -0.31 2.09 -1.47", "N -1.96 -0.77 -1.48", "Ga -2.13 -0.78 1.86", "Ga -0.39 2.23 1.86"], "next_state_found": {"method": "HSE06", "higher_by_eV": {"HSE06": 0.03}, "net_spin_μB": 3, "structure": "One Mn lies on a 4-fold site of Ga, with 5 N at 1.83 to 2.06 Å. One N lies 0.77 Å from a 4-fold site of N, with 1 N at 1.29 Å, 1 Mn at 1.83 Å and 1 Ga at 1.87 Å. Those two atoms are 1.83 Å apart. Of the host's other atoms, these have drawn apart: Ga–N from 1.95 to 2.88 Å. Its largest moments, in μB, are 3.88 on Mn, -0.67 on N and -0.29 on N. With opposed moments it may be a broken-symmetry stand-in, in which case the true spin state and the gaps to other spins may differ."}}, {"method": "HSE06", "charge": -1, "stable_for_fermi_levels_eV": [2.39, 3.2], "net_spin_μB": 4, "structure": "One Mn lies on a 4-fold site of Ga, with 5 N at 1.91 to 2.12 Å. One N lies 0.76 Å from a 4-fold site of N, with 1 N at 1.40 Å, 2 Ga at 1.85 to 2.03 Å and 1 Mn at 1.91 Å. Those two atoms are 1.91 Å apart. Of the host's other atoms, these have drawn apart: N–Ga from 1.95 to 2.92 Å. Its largest moments, in μB, are 3.92 on Mn, -0.10 on N and -0.10 on N.", "energy_eV": {"HSE06": -491.655}, "of_which_Kumagai_Oba_correction_eV": 0.101, "nearest_atoms": ["N 0.35 0.82 -0.35", "Mn -0.35 -0.82 0.35", "N -1.05 0.82 -0.36", "Ga 1.46 2.01 0.54", "Ga -0.35 0.99 -2.24", "N -2.04 -1.82 -0.19", "N 1.33 -1.82 -0.19", "N -0.36 -0.79 2.47", "N 2.98 1.04 -0.16"], "next_state_found": {"method": "HSE06", "higher_by_eV": {"HSE06": 0.09}, "net_spin_μB": 4, "structure": "One Mn lies on a 4-fold site of Ga, with 5 N at 1.92 to 2.13 Å. One N lies 0.76 Å from a 4-fold site of N, with 1 N at 1.41 Å, 2 Ga at 1.85 to 2.02 Å and 1 Mn at 1.92 Å. Those two atoms are 1.92 Å apart. Of the host's other atoms, these have drawn apart: Ga–N from 1.95 to 2.92 Å. Its largest moments, in μB, are 3.89 on Mn."}}], "search": {"charges_tried": [-3, -2, -1, 0, 1, 2, 3, 4, 5], "r2SCAN_relaxations_in_the_small_cell": 660, "r2SCAN_relaxations_in_the_main_cell": 89, "HSE06_relaxations": 44}, "host_crystal": {"lattice": "relaxed in r²SCAN", "primitive_cell_Å": ["3.1830 0.0000 0.0000", "-1.5915 2.7566 0.0000", "0.0000 0.0000 5.1833"], "atoms_Å": ["Ga 0.0000 1.8377 0.0001", "Ga 1.5915 0.9189 2.5917", "N 0.0000 1.8377 1.9530", "N 1.5915 0.9189 4.5447"], "static_permittivity_in_r2SCAN_xx_yy_zz": [9.6, 9.6, 10.6], "supercells": {"small": {"atoms": 72, "nearest_image_Å": 9.9}, "main": {"atoms": 156, "nearest_image_Å": 12.6, "matrix": [[3, -1, 1], [-2, -3, 2], [1, -2, -2]], "k_point": [0.23, 0.27, 0.25]}, "large": {"atoms": 312, "nearest_image_Å": 16.4}}}, "run_times": ["search of many r²SCAN relaxations, four at a time, in the small cell, 13 runs (72 to 73 atoms): 980 to 6,217 s each on 16 vCPUs (AMD EPYC, Intel Xeon).", "r²SCAN relaxation, in the main cell, 90 runs: 49 to 577 s each on 8 vCPUs (AMD EPYC, Intel Xeon).", "HSE06 band edges, in the primitive cell (4 atoms): 11 s on 32 vCPUs (AMD EPYC).", "r²SCAN band edges, in the primitive cell, 2 runs (4 atoms): 6 to 9 s each on 32 vCPUs (AMD EPYC).", "HSE06 relaxation, in the main cell, 45 runs: 6 to 32 s each on one H100.", "r²SCAN relaxation, in the large cell: 58 s on 32 vCPUs (AMD EPYC).", "r²SCAN relaxation, in the large cell, 5 runs: 7 to 13 s each on one H100."]}